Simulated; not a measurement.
{"material": "ZrSSe on HfS₂", "family": "stacked monolayers of transition-metal dichalcogenides", "design": {"first": "HfS2", "second": "ZrSSe"}, "what": "The band offsets of one monolayer on another. The barrier for an electron is the second sheet's conduction edge less the first's, and for a hole the first's valence edge less the second's. Where a sheet's two faces are of different elements, the one named last faces the other sheet. A polar sheet's free structure may be given either way up. No sheet's stability was tested. Structures are Cartesian, in Å.", "method": "Each free sheet is relaxed in r²SCAN+rVV10 within its structure type, after a rough relaxation in PBEsol. Its band edges against the vacuum are HSE06's, with r²SCAN's shift by spin–orbit coupling. A slightly strained common cell, relaxed in r²SCAN+rVV10, adds the dipole that joining makes. It stands for a twisted or incommensurate stack, on which the spacing and binding depend. The sheets' mixing of states and screening of each other are left out, as are excitons, and an alloy is one ordered cell. All is in VASP, without spin polarisation.", "check_against_measurements": {"summary": "Five measured barriers for electrons, all between dichalcogenides of Mo, W or Pt, were missed by 0.07 eV on average, and the difference between two that share a sheet by 0.13 eV, against 0.29 for predicting no change. Three are differences of excitons' energies that neglect their binding, so are probably too small (Baranowski 2017, Catanzaro 2023, Zhao 2024), one is converted from a valence offset (Li 2021, with Goryca 2019's gaps), and the only one from tunnelling spectra was missed by 0.26 eV (Zhang 2025). No polar sheet, no sheet of Zr, Hf or Pd, and no gap or binding energy was checked.", "properties": {"barrier for electrons": {"bar": "missed, with only five measured junctions and four independent changes, where it asks for six of each (their error in a change was 0.13 eV, against 0.29 for predicting none)", "least_change_taken_as_resolved": "0.3 eV"}}, "failed": {"barrier for holes": "an error in a change of 1.12 eV, against a bar of 0.35 and 1.07 for predicting no change, mostly through three doubtful measurements among nine"}}, "caution": "Some of these results are doubtful; see the notes after them.", "first": {"name": "HfS2", "formula": "HfS2", "structure_type": "octahedra, like CdI₂", "edges_against_the_facing_vacuum_eV": {"r2SCAN": {"valence": -6.692, "conduction": -5.065}, "HSE06": {"valence": -6.999, "conduction": -4.911}, "HSE06_with_spin_orbit_shift": {"valence": -6.925, "conduction": -4.918}}, "edges_in_this_cell's_zone": ["Γ", "M"], "gap_eV": 2.007, "least_direct_gap_eV": 2.883, "vacuum_rise_from_far_to_facing_side_eV": 0.0, "before_relaxing": {"symbols": ["S", "Hf", "S"], "cell": [[3.6465, 0.0, 0.0], [-1.82325, 3.157962, 0.0], [0.0, 0.0, 16.877623]], "positions": [[-0.0, 2.105308, 7.0], [0.0, 0.0, 8.438812], [1.82325, 1.052654, 9.877623]]}, "relaxed": {"symbols": ["S", "Hf", "S"], "cell": [[3.628752, 0.0, 0.0], [-1.814376, 3.142591, 0.0], [0.0, 0.0, 16.875097]], "positions": [[-0.0, 2.095061, 7.0], [-0.0, 0.0, 8.437548], [1.814376, 1.04753, 9.875097]]}}, "second": {"name": "ZrSSe", "formula": "ZrSeS", "structure_type": "octahedra, like CdI₂", "edges_against_the_facing_vacuum_eV": {"r2SCAN": {"valence": -6.253, "conduction": -5.174}, "HSE06": {"valence": -6.505, "conduction": -5.016}, "HSE06_with_spin_orbit_shift": {"valence": -6.389, "conduction": -5.012}}, "edges_in_this_cell's_zone": ["Γ", "M"], "gap_eV": 1.376, "least_direct_gap_eV": 1.981, "vacuum_rise_from_far_to_facing_side_eV": 0.084, "before_relaxing": {"symbols": ["S", "Zr", "Se"], "cell": [[3.6751, 0.0, 0.0], [-1.83755, 3.18273, 0.0], [0.0, 0.0, 17.151943]], "positions": [[-0.0, 2.12182, 7.0], [0.0, 0.0, 8.450097], [1.83755, 1.06091, 10.151943]]}, "relaxed": {"symbols": ["S", "Zr", "Se"], "cell": [[3.73564, 0.0, 0.0], [-1.86782, 3.235159, 0.0], [0.0, 0.0, 17.006284]], "positions": [[-0.0, 2.156773, 7.0], [-0.0, 0.0, 8.38677], [1.86782, 1.078386, 10.006284]]}}, "alignment": "type I, with both carriers lowest in ZrSSe", "barriers_from_first_into_second_eV": {"electron": -0.077, "hole": -0.553}, "stack": {"principal_strains": [[0.0148, 0.0148], [-0.0142, -0.0142]], "spacing_A": 3.351, "rigid_binding_meV_per_A2": 13.76, "rise_of_second_sheet_by_the_dipole_eV": 0.017, "before_relaxing": {"symbols": ["S", "Hf", "S", "S", "Hf", "S", "S", "Hf", "S", "S", "Hf", "S", "S", "Hf", "S", "S", "Hf", "S", "S", "Hf", "S", "S", "Zr", "Se", "S", "Zr", "Se", "S", "Zr", "Se", "S", "Zr", "Se", "S", "Zr", "Se", "S", "Zr", "Se", "S", "Zr", "Se"], "cell": [[9.7432, 0.0, 0.0], [-4.871601, 8.437859, 0.0], [0.0, 0.0, 23.220381]], "positions": [[4.175657, 0.803606, 7.0], [6.263486, 1.205408, 8.437548], [4.8716, 2.81262, 9.875097], [3.479714, 4.419831, 7.0], [5.567543, 4.821634, 8.437548], [4.175657, 6.428845, 9.875097], [0.695942, 2.009014, 7.0], [2.783771, 2.410817, 8.437548], [1.391886, 4.018028, 9.875097], [2.783771, 8.036057, 7.0], [0.0, 0.0, 8.437548], [8.351315, 1.607211, 9.875097], [-1e-06, 5.62524, 7.0], [2.087828, 6.027042, 8.437548], [0.695943, 7.634254, 9.875097], [6.959428, 3.214423, 7.0], [-0.695943, 3.616225, 8.437548], [-2.087829, 5.223437, 9.875097], [-3.479715, 6.830648, 7.0], [-1.391886, 7.232451, 8.437548], [2.087829, 0.401803, 9.875097], [5.877543, 0.973605, 16.220381], [7.269429, 2.580817, 14.833611], [5.1816, 2.98262, 13.214097], [3.093771, 3.384422, 16.220381], [4.485657, 4.991634, 14.833611], [2.397829, 5.393437, 13.214097], [-2.473772, 8.206056, 16.220381], [3.789714, 1.375408, 14.833611], [1.701886, 1.777212, 13.214097], [0.31, 5.795239, 16.220381], [1.701885, 7.402451, 14.833611], [-0.385943, 7.804254, 13.214097], [-0.385943, 2.179014, 16.220381], [1.005943, 3.786225, 14.833611], [-1.081886, 4.188029, 13.214097], [3.789714, 7.000648, 16.220381], [0.31, 0.17, 14.833611], [7.965372, 0.571803, 13.214097], [6.573485, 4.589831, 16.220381], [-1.777829, 6.197042, 14.833611], [5.877543, 6.598846, 13.214097]]}, "relaxed": {"symbols": ["S", "Hf", "S", "S", "Hf", "S", "S", "Hf", "S", "S", "Hf", "S", "S", "Hf", "S", "S", "Hf", "S", "S", "Hf", "S", "S", "Zr", "Se", "S", "Zr", "Se", "S", "Zr", "Se", "S", "Zr", "Se", "S", "Zr", "Se", "S", "Zr", "Se", "S", "Zr", "Se"], "cell": [[9.7432, 0.0, 0.0], [-4.871601, 8.437859, 0.0], [0.0, 0.0, 23.230522]], "positions": [[4.176644, 0.802199, 7.001014], [6.263687, 1.204875, 8.412882], [4.869411, 2.811314, 9.814383], [3.47792, 4.419587, 7.00102], [5.567783, 4.822488, 8.413377], [4.17387, 6.429185, 9.830368], [0.694965, 2.008591, 7.000536], [2.783028, 2.410907, 8.413176], [1.390907, 4.015284, 9.82916], [2.785482, 8.03509, 7.000661], [0.000135, -0.000401, 8.414218], [8.352797, 1.611584, 9.823963], [-0.000169, 5.624937, 7.0], [2.087978, 6.026942, 8.413618], [0.700899, 7.634659, 9.823357], [6.959407, 3.216298, 7.001108], [-0.695621, 3.616112, 8.413421], [-2.09144, 5.225892, 9.827512], [-3.479617, 6.832004, 7.000196], [-1.39257, 7.232421, 8.413711], [2.08948, 0.397889, 9.828539], [5.878251, 0.97329, 16.229329], [7.271216, 2.579892, 14.815724], [5.184541, 2.98416, 13.188019], [3.092517, 3.385486, 16.227981], [4.486501, 4.992397, 14.815707], [2.398349, 5.394615, 13.172032], [-2.474822, 8.206702, 16.229356], [3.788993, 1.375181, 14.815576], [1.700219, 1.780008, 13.173932], [0.309385, 5.794791, 16.227921], [1.701888, 7.403492, 14.816434], [-0.391124, 7.804716, 13.178776], [-0.385326, 2.179007, 16.227387], [1.005242, 3.787481, 14.817311], [-1.079946, 4.186303, 13.173896], [3.789961, 7.000114, 16.230522], [0.310627, 0.169865, 14.814974], [7.964288, 0.56688, 13.177122], [6.574629, 4.589457, 16.228262], [-1.778117, 6.196057, 14.816458], [5.879746, 6.599436, 13.170391]]}}, "notes_on_the_results": {"warnings": ["One barrier is too near zero for this method to settle the type of alignment."]}, "run_times": ["r²SCAN+rVV10 relaxation of a free sheet in VASP, on 9×9 k-points, 2 runs (3 atoms): 265 to 398 s each on 16 vCPUs (AMD EPYC, Intel Xeon).", "r²SCAN and HSE06 bands of a free sheet in VASP, on 18×18 k-points (3 atoms): 206 s on 16 vCPUs (Intel Xeon).", "r²SCAN bands of a free sheet with spin–orbit coupling in VASP, on 36×36 k-points (3 atoms): 525 s on 16 vCPUs (AMD EPYC).", "r²SCAN and HSE06 bands of a free sheet in VASP, on 12×12 k-points (3 atoms): 125 s on 16 vCPUs (Intel Xeon).", "r²SCAN bands of a free sheet with spin–orbit coupling in VASP, on 24×24 k-points (3 atoms): 272 s on 16 vCPUs (AMD EPYC).", "r²SCAN+rVV10 search for the stack's spacing in VASP, on 3×3 k-points (42 atoms): 827 s on 16 vCPUs (AMD EPYC).", "r²SCAN+rVV10 relaxation of the stack in VASP, on 3×3 k-points (42 atoms): 1,154 s on 16 vCPUs (AMD EPYC).", "r²SCAN+rVV10 energy and dipole of the stack in VASP, on 3×3 k-points (42 atoms): 848 s on 16 vCPUs (AMD EPYC).", "r²SCAN+rVV10 energy and dipole of the stack's lower sheet in VASP, on 3×3 k-points (21 atoms): 564 s on 16 vCPUs (Intel Xeon).", "r²SCAN+rVV10 energy and dipole of the stack's upper sheet in VASP, on 3×3 k-points (21 atoms): 484 s on 16 vCPUs (AMD EPYC)."]}